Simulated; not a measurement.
{"formula": "Hf3Ga4", "space_group": "Cmcm", "property": "orbital make-up of the electronic states", "method": {"name": "r²SCAN, with Löwdin's projections of the states", "program": "our DFT code", "known_error": "In our tests on 61 crystals, our DFT code and VASP agreed within 0.05 eV on a centre and 1 point on a share nine times in ten, but another choice of orbitals often changes a share by 10 to 60% of itself, and typically moves a centre by 0.1 eV, or by 0.3 for an early metal's d and 0.7 for a metal's p."}, "notes": ["Our DFT code projects the states on free atoms' orbitals, made orthogonal by Löwdin's method, and our own script averages over energy, so counts and shares are approximate.", "A shell's centre is the mean energy of the middle 80% of its filled states, over all its element's atoms, and its marks are the means around their 10% and 90% points. Its count includes its share of the bonds, so a formally empty shell has one too.", "Energies are from the Fermi level, and states are counted down to −17 eV. A shell may have gaps between its marks, so its centre is a mean and needn't be a level. Weight in a distant band can pull a mark far out, and the centre too.", "Densities of states are of both spins, and are converged to about 5%, except beside narrow peaks and in dips. Those at the Fermi level are averaged over about 0.1 eV, so beside a steep edge they take in its tail.", "The rest of the states lies in shells that aren't named, such as most elements' outer s, or in no orbital, as between the atoms. Most metals' empty p shells aren't projected on, so their neighbours' counts and shares take in part of that weight.", "These states are calculated without spin–orbit coupling, which would split Hf 5d."], "values": {"filled_shells": {"Hf 5d": {"electrons_per_atom": 3.0, "centre_eV": -1.91, "lower_mark_eV": -6.2, "upper_mark_eV": -0.3}, "Ga 4s": {"electrons_per_atom": 0.9, "centre_eV": -7.2, "lower_mark_eV": -10.2, "upper_mark_eV": -2.9}, "Ga 4p": {"electrons_per_atom": 2.4, "centre_eV": -3.32, "lower_mark_eV": -8.0, "upper_mark_eV": -0.9}}, "states_at_the_fermi_level_per_eV_per_atom": 0.43, "mean_states_per_eV_per_atom_in_ranges_from_the_fermi_level": {"−1.5 to 0 eV": 0.66, "−0.3 to 0 eV": 0.47, "0 to 0.3 eV": 0.43, "0 to 1.5 eV": 0.32}, "shares_at_the_fermi_level_percent": {"Hf 5d": 74, "Ga 4p": 20, "Ga 4s": 2, "the rest": 4}, "states_at_the_fermi_level_per_eV_per_atom_of_its_element": {"Hf 5d": 0.74, "Ga 4s": 0.017, "Ga 4p": 0.15}}, "structure": {"cell": {"a": 3.838, "b": 9.97, "c": 13.064}, "sites": [["Hf", "4c", 0, 0.0148, 0.25], ["Hf", "8f", 0, 0.3027, 0.1], ["Ga", "4a", 0, 0, 0], ["Ga", "4c", 0, 0.7455, 0.25], ["Ga", "8f", 0, 0.4077, 0.6042]], "relaxed_in": "r²SCAN", "starting_structure": "a calculated one from the Alexandria database"}, "ground_state": {"method": "r²SCAN", "program": "our DFT code", "energy_above_hull_meV_per_atom": 51, "magnetic_order": "none"}, "notes_on_the_results": {"notes": ["Within 1.5 eV of the Fermi level the density of states, per eV and atom and averaged over about 0.1 eV, is highest (0.94) at −1.15 eV. It stays above half of that from −2.28 to −0.18 eV, which reaches beyond those 1.5 eV. Within 1.5 eV of the Fermi level it is lowest (0.16) at +0.95 eV."]}, "run_times": {"this_property": ["Our DFT code, r²SCAN single point with density of states (14 atoms, 300 k-points, 1,620-point k-mesh for the density of states): 86 s on 16 vCPUs (Intel Xeon)."]}}